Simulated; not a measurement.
{"formula": "LaMgGe", "space_group": "Pnma", "property": "relaxed structure and formation energy", "method": {"name": "r²SCAN", "program": "dft", "known_error": "On alloys and other crystals with few anions or none in our tests, it missed measured formation enthalpies by 0.05 eV per atom and volumes by 1.5% on average. Its competing phases and elements may have used any of our builds. Put on one zero, their energies agreed within 0.13 meV per atom in nine of ten, but about one magnetic run in fifty ended in another state."}, "notes": ["A learned potential took the relaxation's first steps, and DFT finished it. No distortion of lower symmetry was looked for, except any that an order of spins or orbitals brings, so the crystal may be unstable against one.", "The hull is built from a list of measured and predicted phases of these elements, in the same method. Most of those were relaxed by a learned potential and then loosely by DFT, which in a few left the potential's cell as it was.", "The states at the Fermi level are averaged over about 0.1 eV.", "The formation energy is relative to double hcp La, hcp Mg and diamond Ge.", "Our list of phases has no other structure of this formula, so none was compared."], "caution": "Some of these results are doubtful; see the notes after them.", "structure": {"cell": {"a": 7.636, "b": 4.416, "c": 8.877}, "sites": [["La", "4c", 0.0201, 0.25, 0.1748], ["Mg", "4c", 0.1449, 0.25, 0.5585], ["Ge", "4c", 0.2785, 0.25, 0.8817]], "relaxed_in": "r²SCAN", "before_relaxation": {"source": "a calculated one from the Alexandria database", "space_group": "Pnma", "cell": {"a": 7.546, "b": 4.424, "c": 8.991}, "sites": [["La", "4c", 0.022, 0.25, 0.1755], ["Mg", "4c", 0.1431, 0.25, 0.5583], ["Ge", "4c", 0.273, 0.25, 0.8831]]}}, "values": {"formation_energy_eV_per_atom": -0.704, "energy_above_hull_meV_per_atom": 10, "cohesive_energy_eV_per_atom": 3.88, "band_gap_eV": 0.0, "states_at_fermi_level_per_eV_per_atom": 0.39, "unenhanced_sommerfeld_coefficient_mJ_per_K2_per_mol_of_atoms": 0.92, "density_g_per_cm3": 5.23, "volume_Å3_per_atom": 24.95, "magnetic_order": "ferromagnetic", "kind_of_order_is_decided_in_this_method": false, "net_moment_μB_per_formula_unit": 0.77, "dimensions_of_bonding": 3, "is_polar": false, "nearest_neighbours_Å": {"Mg–Ge": 2.77, "La–Ge": 3.21}, "neighbours": {"La": "5 Ge (2 at 3.21, 2 at 3.26 and 1 at 3.27 Å), 6 Mg (2 at 3.47, 2 at 3.53 and 2 at 3.54 Å) and 2 La at 3.82 Å", "Mg": "4 Ge (2 at 2.77, 1 at 2.85 and 1 at 3.05 Å), 2 Mg at 3.29 Å and 6 La (2 at 3.47, 2 at 3.53 and 2 at 3.54 Å)", "Ge": "4 Mg (2 at 2.77, 1 at 2.85 and 1 at 3.05 Å) and 5 La (2 at 3.21, 2 at 3.26 and 1 at 3.27 Å)"}, "lowest_mixture_of_other_formulas": [{"formula": "La2MgGe2", "space_group": "P4/mbm", "share_of_atoms": 0.714, "formation_energy_eV_per_atom": -0.854, "structure_is_by_analogy": true}, {"formula": "La2Mg17", "space_group": "P6_3/mmc", "share_of_atoms": 0.151, "formation_energy_eV_per_atom": -0.093, "structure_is_from": "the Materials Project"}, {"formula": "La4Mg7Ge6", "space_group": "C2/m", "share_of_atoms": 0.135, "formation_energy_eV_per_atom": -0.665}], "energy_above_that_mixture_meV_per_atom": 10}, "notes_on_the_results": {"notes": ["The relaxed crystal is itself among the listed phases, one from Alexandria.", "The magnetic order is undecided, since the lowest states are too close to rank with confidence. DFT often gives a metal weak moments that the real one lacks, so this one's may not be real."]}, "run_times": {"relaxation_and_ground_state": ["The learned potential PET-MAD, first guess at the structure, which DFT may not use (12 atoms): 14 s on 4 vCPUs (Intel Xeon).", "r²SCAN single point, 2 runs (spin-polarised): 13 s (12 atoms, 45 k-points) and 68 s (24 atoms, 144 k-points) on 16 vCPUs.", "r²SCAN single point, 20 runs: from 7 s (12 atoms, 108 k-points, light settings) to 4.4 min (12 atoms, 288 k-points, spin-polarised) on 4 vCPUs, summing to 26 min.", "r²SCAN single point (24 atoms, 64 k-points, spin-polarised, light settings): 5 s on one H100 GPU.", "r²SCAN relaxation, 3 runs (144 k-points, spin-polarised): from 25 s (12 atoms, 5 steps) to 2.8 min (24 atoms, 5 steps) on 16 vCPUs, summing to 3.8 min.", "r²SCAN single point (24 atoms, 144 k-points, spin-polarised): 78 min on 4 vCPUs (Intel Xeon 6975P-C).", "r²SCAN single point with band energies (12 atoms, 288 k-points, bands at 158 k-points, spin-polarised): 3.5 min on 4 vCPUs (Intel Xeon Platinum 8375C).", "r²SCAN single point with band energies (12 atoms, 288 k-points, bands at 158 k-points, spin-polarised): 26 s on 16 vCPUs (AMD EPYC).", "Together these used 8.7 vCPU-hours and 5 s of an H100."]}}